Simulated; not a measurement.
{"formula": "Ga2TeSe4", "space_group": "I4/m", "property": "point defect", "of": {"defect": "Ga vacancy"}, "method": {"name": "HSE06 supercell at one k-point, with the atoms held where r²SCAN+rVV10 left them after a search in PBEsol, and corrected for its size", "program": "VASP 6.6.1, with our DFT code for the band gap and the permittivities, and pydefect 0.10.1 for the correction"}, "notes": ["Charges from +3 to −3 were calculated, in a supercell of 56 atoms whose images lie 12.4 Å apart. There, at one mean-value k-point, away from Γ, VASP relaxed 26 defect structures with PBEsol, and then, with r²SCAN+rVV10, the best at each charge that the defect held. A relaxation stops, often at its first step in the second functional, once it is predicted to gain under 4 meV more in the first or 8 meV in the second, and that gain is counted. One that runs out of steps may have up to 50 meV left. The size correction (after Kumagai and Oba) uses a static permittivity of 10 to 23 by axis.", "VASP then ran HSE06 on seven of the defect's structures and on the perfect cell, with the atoms held. Those are the states that were stable in r²SCAN or might become so, and the hybrid hasn't tested any other charge. The valence-band top is the perfect cell's highest level, moved by r²SCAN's step from its k-point to the true top, and the gap of 2.2 eV is HSE06's by our DFT code. These values leave out spin–orbit coupling, which hardly changes the ground state's gap.", "The remaining notes are on the crystal's structure and ground state.", "The gap in r²SCAN+rVV10 is typically 20 to 30% too narrow, by our tests."], "caution": "Some of these results are doubtful; see the notes after them.", "values": {"stable_charges": null, "transition_levels": null}, "structure": {"cell": {"a": 7.509, "c": 6.402}, "sites": [["Ga", "4d", 0, 0.5, 0.25], ["Te", "2a", 0, 0, 0], ["Se", "8h", 0.1769, 0.3329, 0]], "relaxed_in": "r²SCAN+rVV10", "starting_structure": "a calculated one, made by putting other elements into a structure from the Materials Project or the Crystallography Open Database and relaxing it with the learned potential PET-OMat"}, "ground_state": {"method": "r²SCAN+rVV10", "program": "our DFT code", "energy_above_hull_meV_per_atom": 0, "magnetic_order": "none"}, "notes_on_the_results": {"notes": ["Its levels in HSE06 aren't settled, since not every run finished soundly.", "Counting from the valence-band top, the study from r²SCAN+rVV10's energies, in the same gap, has (+1/0) at 0.15 eV; (0/−1) at 0.27 eV; (−1/−2) at 0.52 eV; (−2/−3) at 0.75 eV.", "These further numbers aren't settled. By HSE06's own states, at +2, +1, −1, −2 and −3, (+2/+1) lies 0.02 eV above the valence-band top, (+1/−2) lies 0.48 eV above the valence-band top and (−2/−3) lies 0.61 eV above the valence-band top. The energy of so spread a hole depends on the cell. At its one k-point, the perfect crystal's highest filled level lies 0.29 eV below the valence-band top, and the hole gains up to 0.09 eV by exchange with itself."], "on_the_method": {"known_error": "This sort of defect wasn't checked systematically, but donors' levels deeper than 0.1 eV were 0.3 eV from measured ones on average, and anion vacancies' 0.5 eV."}}, "run_times": {"this_property": ["Our DFT code, r²SCAN single point, 2 runs (7 atoms): 6 s (45 k-points) and 11 s (6×6×6 k-mesh) on 4 vCPUs (AMD EPYC).", "Our DFT code, r²SCAN single point with band energies, 3 runs (7 atoms, 45 k-points): from 6 s to 9 s (both of those: bands at 45 k-points) on 4 vCPUs (AMD EPYC), summing to 24 s.", "Our DFT code, HSE06 single point with band energies (7 atoms, 45 k-points, bands at 8 k-points): 3.1 min on 16 vCPUs (Intel Xeon).", "Our DFT code, r²SCAN single point with band energies (7 atoms, 108 k-points, bands at 4 k-points): 7 s on 4 vCPUs (Intel Xeon).", "Our DFT code, r²SCAN DFPT Γ-point phonons, permittivity and Born charges with their ground state (7 atoms, 96 k-points, further k-points of its own for the field's response): 39 s on 16 vCPUs (Intel Xeon).", "pydefect, finite-size charge corrections, 57 runs: 2 to 7 s each on 4 vCPUs, summing to 3.0 min.", "Its runs, timed or not, include those on the perfect crystal, and the semilocal search for the defect's structures."]}}